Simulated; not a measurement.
{"title": "Selective deposition: a molecule's loss from a full layer of MeSH [methanethiol] on bare Ru(0001), by H₂ [hydrogen]", "notation": "A star marks what is bound to the surface. Where an atom or a bond is called the face's, it may be the layer's.", "scope": "Only a few sorts of loss were searched, and “the by-product” is whatever leaves the layer. The co-reactant has to react within the layer. Any that splits elsewhere on the metal and diffuses in is left out. No other isomer of what leaves was searched.", "series": [{"series": "Selective deposition: a molecule's loss from a layer of MeSH [methanethiol] on each surface, by H₂ [hydrogen]", "what_changes": "the surface"}, {"series": "Selective deposition: a molecule's loss from a layer of each inhibitor on bare Ru(0001), by H₂ [hydrogen]", "what_changes": "the inhibitor"}, {"series": "Selective deposition: a molecule's loss from a layer of MeSH [methanethiol] on bare Ru(0001), by each co-reactant", "what_changes": "the co-reactant"}], "method": {"slab": "The slab was cut from the bulk crystal, with 4 atomic layers. The lowest 2 are held at the bulk's places. Its pattern was then repeated in a wider cell. It carries a layer of CH₃S from MeSH, held by S–Ru bonds (MeSH → CH₃S* + ½ H₂), with 10 in the cell, or 6.3 per nm². Learned potentials proposed that packing, and it's full by our own criterion. For each sort of loss up to three molecules were tried, from the half that the potential finds better held (or the nearest pairs, for a disulfide), and the easiest is given. A weaker one may go sooner, and the last ones later. For this record DFT relaxed all but the 50 held atoms of the slab's 150 (Ru₁₀₀C₁₀H₃₀S₁₀), in a periodic cell of 13.49 by 13.49 Å at 120° (1.57 nm²) that is 25 Å high.", "dft": "Plane-wave PAW DFT, with a cutoff of 510 eV (around which the plane waves fade out), a 2×2 mesh of k-points shifted from Γ by 0.5 and 0.5 of a step, Gaussian smearing of 0.2 eV and a dipole correction. Each gas is one molecule in a box, at the same cutoff. Structures were converged on r²SCAN+rVV10's own forces, to 0.03 eV/Å unless a doubt says otherwise, by our optimiser, in which a learned potential only chooses the next point. Each energy is then a single point with a search for lower electronic states, magnetic ones included. The values in optB88-vdW, rev-vdW-DF2 and RPBE are such single points on r²SCAN+rVV10's structures, and not those methods' own minima or saddles. RPBE has no dispersion term, so can put a state that dispersion binds, as it does a large adsorbed molecule, far too high.", "search_for_poses": "The bound state is the lowest unreacted one that the searches for reactions met, so only places near the reacting sites were tried.", "search_for_reactions": "The sorts of reaction were chosen by rule, from the molecule's groups and the face's sites. Each was searched with the potential PET-MAD (PET-MAD-S 1.6, learned from r²SCAN without spin), with D3(BJ) added, from many docked starts at a few sites of each kind, by climbing from half-made bonds and by driving them. DFT followed the likeliest paths of the likeliest sorts, going by their tops and by how firmly their products are held. A product is its own path's, and a lower one may lie at another site. A saddle has a negative curvature in DFT, and was followed down on both sides. No barrier was searched for between the gas, the bound state and a path's own start. A lower path, or another reaction altogether, may exist.", "warnings": "The optimiser's points go through the program's interface for dynamics, which can warn of a trajectory's energy whenever the search jumps to an unrelated structure. A real change of electronic state at a given structure shows against its single point, and is then listed as a doubt.", "states": "All of these are r²SCAN+rVV10's, unless a key names another method. An atom's number is its place in the cell, and a bonded neighbour is any atom within about 1.3 times the sum of the covalent radii, which at a saddle can be a mere contact. Energies count from the surface before the step, with any arriving gas far away. An imaginary wavenumber is from DFT's curvature along a direction that the optimiser's model gave, so its size is a lower limit. Where a molecule has no bound empty level, its LUMO is a state of its box. The dipole is the whole cell's, and is positive where its positive end is on top. Lists of vibrations hold the other atoms still, and so can give a smaller imaginary one. Positions are those of the molecule and the atoms that hold it, with the vacuum along +z."}, "known_errors": ["This method's transition states missed our check against measurements: r²SCAN+rVV10 put 18 of 19, mostly of small molecules on silicon and metals, lower against the gas than experiments do, and was off by 0.38 eV on average (76% of their mean size, or 3.7 decades in a rate at 250 °C), and rev-vdW-DF2 by 0.30 eV (59%). A second check judged r²SCAN+rVV10's mean errors by pass marks that we fixed beforehand. Its measurements are mostly of small molecules, and its desorptions mostly of weakly bound ones, near 200 K. The 55 free-energy barriers to desorption from metals were 22% off, mostly too high, which passes, but is no better than guessing one value for all (rev-vdW-DF2 was 30% off, mostly too low, and misses). Without Au and Ag r²SCAN+rVV10's error is 32%, which would miss. The 31 on bare oxides and graphite were 18% off, which passes (rev-vdW-DF2 was 29% off, and misses). The 20 prefactors of desorption were 1.5 decades off, mostly too high, which only just passes, but is no better than guessing one value for all. The 16 free-energy barriers to a first reaction on metals were 26% off, mostly too low, which misses (rev-vdW-DF2 was 26% off, mostly too low, and misses). The 14 free-energy barriers to a layer's decomposition on metals were 51% off, mostly too high, which misses, and is no better than guessing one value for all (rev-vdW-DF2 was 50% off, and misses). The worst was four times too high, in a perfect layer that left its fragments no free site, and 3 more layers gave no value. The 10 chances that a precursor reacts at a collision were 4.2 decades off, too high in 8, which misses, and is no better than guessing one value for all (rev-vdW-DF2 was 4.0 decades off, too high in 8, and misses). About half of those references are our estimates from the dose that saturates a face, whereas the calculation is for its best site. The 12 chances that H₂ or CH₄ reacts at a collision with a metal were 1.6 decades off, too high in 12, which passes (rev-vdW-DF2 was 1.0 decades off, too high in 10, and passes). The 43 full layers' densities were 27% off, which misses. On metals the outcome was right for 42 of 43 molecules that react on heating, and 18 of 27 that leave whole, which misses. Another 5 of its slowest cases hadn't ended. No rate was checked for a precursor of Mo, Ru or Hf, on a native oxide, or for any precursor on a layer.", "Outside the rates, energies are electronic ones, extrapolated to no smearing, with no zero-point, thermal or entropy terms and no spin–orbit coupling. They hold for this slab and coverage, and the slab's size wasn't varied for this case.", "The layer is one small, perfect patch, and its neighbours' rearranging adds noise to every energy. A molecule beside a gap, a step or an earlier loss may go much sooner. One that has made further bonds to the face or to its neighbours, which this layer leaves out, may go much later.", "These are calculated steps on ideal slabs, and no forecast of whether or where a film grows, even where the methods agree. A rule that we built on such steps called 22 of 50 published cases of selective deposition rightly (44%), where always saying “no selectivity” gets 25."], "doubts": ["Some of these results are doubtful; see the notes after them."], "binding": {"value": {"quantity": "adsorption energy, which is negative where it binds. With its sign turned it's the barrier to desorption, if none lies in the way of adsorption", "eV": {"r²SCAN+rVV10": -0.09, "optB88-vdW": 0.0, "rev-vdW-DF2": -0.02, "RPBE": 0.14}, "agreement": "The slab's 3 methods with dispersion span 0.09 eV, about a value near zero. RPBE, without dispersion, has the opposite sign to r²SCAN+rVV10."}, "held_by": "no bond or hydrogen bond, going by distances", "shortest_distances_Å": {"its H to the face's S": 3.09}, "states": {"the surface alone": {"bonded_neighbours_Å": {"S107": "C106 1.83, Ru77 2.29, Ru97 2.30, Ru98 2.39", "S137": "C136 1.84, Ru90 2.36, Ru94 2.41, Ru95 2.87"}, "bader_charges_e": {"S107": -0.36, "S137": -0.34}, "work_function_eV": 3.05, "dipole_e_Å": 1.81}, "the free molecule": {"bonded_neighbours_Å": {"H151": "H152 0.74"}, "bader_charges_e": {"H151": 0.0}, "homo_lumo_gap_eV": {"r²SCAN+rVV10": 10.91}}, "the bound molecule": {"bonded_neighbours_Å": {"S107": "C106 1.82, Ru77 2.28, Ru98 2.32, Ru97 2.33", "S137": "C136 1.84, Ru90 2.35, Ru94 2.42", "H151": "H152 0.75"}, "bader_charges_e": {"S107": -0.36, "S137": -0.33, "H151": 0.04, "sum over the atoms from the gas": -0.02}, "work_function_eV": 2.92, "dipole_e_Å": 1.91}}, "vibrations": {"method": "r²SCAN+rVV10, harmonic, with imaginary wavenumbers written as negative", "moving_atoms": "H2", "zero_point_energy_less_the_reactants_eV": 0.08, "wavenumbers_per_cm": [4291, 408, 314, 274, 185, 171]}, "positions_Å": "Ru77 2.69 12.46 12.28; Ru90 -1.32 5.48 12.33; Ru94 -0.03 7.75 12.36; Ru97 4.03 10.14 12.30; Ru98 1.34 10.10 12.32; C106 2.98 11.15 15.79; S107 2.69 10.96 14.00; C136 0.02 5.79 15.59; S137 -0.98 6.68 14.32; H151 0.69 8.98 15.53; H152 0.74 8.99 16.27"}, "reactions": [{"sort": "the group's replacement by the co-reactant", "equation": "CH₃S* + H₂ → MeSH + H*", "reacting_bonds": {"where_the_path's_search_began": "at a Ru atom bonded to nine Ru and one S, for the third molecule that was tried", "bonds_to_form": ["H152–S137"], "bonds_to_break": ["H151–H152"], "pairs_that_the_search_drew_together": ["H151–Ru94"], "bonds_free_to_break_or_stay": ["S137–Ru90", "S137–Ru94", "S137–Ru95"]}, "outcome": "Two saddles were found on the path.", "values": [{"quantity": "barrier, from the bound molecule to the highest saddle", "eV": {"r²SCAN+rVV10": 0.69, "optB88-vdW": 0.87, "rev-vdW-DF2": 0.72, "RPBE": 0.81}, "agreement": "The slab's 3 methods with dispersion span 0.18 eV, or 26% of r²SCAN+rVV10's value."}, {"quantity": "energy of the highest saddle, from the reactants apart", "eV": {"r²SCAN+rVV10": 0.59, "optB88-vdW": 0.87, "rev-vdW-DF2": 0.7, "RPBE": 0.95}, "agreement": "The slab's 3 methods with dispersion agree on the sign, and span 0.28 eV, or 47% of r²SCAN+rVV10's value. RPBE, without dispersion, has the same sign as r²SCAN+rVV10."}, {"quantity": "largest rise to a saddle on the path itself, between the two states that give it in r²SCAN+rVV10", "definition": "The energy of saddle 2 less that of intermediate 2. It's the path's largest rise from a minimum to a later saddle.", "eV": {"r²SCAN+rVV10": 1.0, "optB88-vdW": 0.89, "rev-vdW-DF2": 0.92, "RPBE": 0.89}, "agreement": "The slab's 3 methods with dispersion span 0.11 eV, or 11% of r²SCAN+rVV10's value."}, {"quantity": "reaction energy with all the products on the surface, from the reactants apart", "eV": {"r²SCAN+rVV10": 0.28, "optB88-vdW": 0.65, "rev-vdW-DF2": 0.51, "RPBE": 0.68}, "agreement": "The slab's 3 methods with dispersion agree on the sign, and span 0.37 eV, or 132% of r²SCAN+rVV10's value. RPBE, without dispersion, has the same sign as r²SCAN+rVV10."}, {"quantity": "reaction energy with the by-product in the gas, from the reactants apart", "eV": {"r²SCAN+rVV10": 1.38, "optB88-vdW": 1.59, "rev-vdW-DF2": 1.45, "RPBE": 0.38}, "agreement": "The slab's 3 methods with dispersion agree on the sign, and span 0.21 eV, or 15% of r²SCAN+rVV10's value. RPBE, without dispersion, has the same sign as r²SCAN+rVV10."}, {"quantity": "desorption energy of the by-product, which includes the surface's relaxation afterwards, with no barrier searched for", "eV": {"r²SCAN+rVV10": 1.1, "optB88-vdW": 0.95, "rev-vdW-DF2": 0.94, "RPBE": -0.3}, "agreement": "The slab's 3 methods with dispersion agree on the sign, and span 0.16 eV, or 15% of r²SCAN+rVV10's value. RPBE, without dispersion, has the opposite sign to r²SCAN+rVV10."}], "notes": ["Where two minima follow each other on the path, the saddle between them wasn't located. They can differ in conformation or in bonding."], "states": [{"state": "the path's start", "is": "a minimum", "energy_eV": -0.09, "lengths_Å": {"H152–S137": 3.48, "H151–H152": 0.75, "H151–Ru94": 3.47, "S137–Ru90": 2.35, "S137–Ru94": 2.42, "S137–Ru95": 2.89}, "bonded_neighbours_Å": {"Ru90": "S137 2.35, 9 Ru at 2.56 to 2.73", "Ru94": "S137 2.42, 9 Ru at 2.59 to 2.72", "Ru95": "S127 2.30, 9 Ru at 2.57 to 2.70", "S137": "C136 1.84, Ru90 2.35, Ru94 2.42", "H151": "H152 0.75", "H152": "H151 0.75"}, "bader_charges_e": {"Ru90": 0.11, "Ru94": 0.09, "Ru95": 0.14, "S137": -0.33, "H151": 0.04, "H152": -0.06, "sum over the atoms from the gas": -0.02}, "work_function_eV": 2.92, "dipole_e_Å": 1.91}, {"state": "saddle 1", "is": "a saddle", "energy_eV": 0.59, "lengths_Å": {"H152–S137": 2.42, "H151–H152": 0.79, "H151–Ru94": 2.16, "S137–Ru90": 2.3, "S137–Ru94": 2.56, "S137–Ru95": 2.97}, "angles_deg": {"H151–H152–S137": 150, "Ru90–S137–H152": 116, "Ru94–S137–H152": 51, "Ru95–S137–H152": 88}, "imaginary_wavenumber_per_cm": 600, "bonded_neighbours_Å": {"Ru90": "S137 2.30, 9 Ru at 2.55 to 2.72", "Ru94": "S137 2.56, 9 Ru at 2.65 to 2.77", "Ru95": "S127 2.29, 9 Ru at 2.57 to 2.72", "S137": "C136 1.84, Ru90 2.30, Ru94 2.56", "H151": "H152 0.79", "H152": "H151 0.79"}, "bader_charges_e": {"Ru90": 0.12, "Ru94": 0.13, "Ru95": 0.13, "S137": -0.31, "H151": -0.02, "H152": -0.04}, "work_function_eV": 2.87, "dipole_e_Å": 1.96}, {"state": "intermediate 1", "is": "a minimum", "energy_eV": -0.53, "lengths_Å": {"H152–S137": 3.26, "H151–H152": 1.79, "H151–Ru94": 1.82, "S137–Ru90": 2.34, "S137–Ru94": 2.41, "S137–Ru95": 2.95}, "other_bonds_since_the_reactants": "Ru93–H152, Ru94–H152, Ru98–H151, Ru98–H152 and Ru99–H151 formed"}, {"state": "intermediate 2", "is": "a minimum", "energy_eV": -0.57, "lengths_Å": {"H152–S137": 3.25, "H151–H152": 1.79, "H151–Ru94": 1.82, "S137–Ru90": 2.35, "S137–Ru94": 2.42, "S137–Ru95": 2.93}, "bonded_neighbours_Å": {"Ru90": "S137 2.35, 9 Ru at 2.57 to 2.72", "Ru94": "H151 1.82, H152 1.86, S137 2.42, 9 Ru at 2.58 to 2.81", "Ru95": "S127 2.32, 9 Ru at 2.57 to 2.76", "S137": "C136 1.84, Ru90 2.35, Ru94 2.42", "H151": "Ru99 1.78, Ru94 1.82, Ru98 1.96", "H152": "Ru93 1.77, Ru94 1.86, Ru98 1.91"}, "bader_charges_e": {"Ru90": 0.12, "Ru94": 0.2, "Ru95": 0.13, "S137": -0.32, "H151": -0.21, "H152": -0.2}, "work_function_eV": 2.75, "dipole_e_Å": 2.05, "other_bonds_since_the_reactants": "Ru93–H152, Ru94–H152, Ru98–H151, Ru98–H152 and Ru99–H151 formed"}, {"state": "saddle 2", "is": "a saddle", "energy_eV": 0.43, "lengths_Å": {"H152–S137": 1.56, "H151–H152": 2.02, "H151–Ru94": 1.81, "S137–Ru90": 2.34, "S137–Ru94": 2.6, "S137–Ru95": 2.99}, "angles_deg": {"H151–H152–S137": 129, "Ru90–S137–H152": 103, "Ru94–S137–H152": 42, "Ru95–S137–H152": 91}, "imaginary_wavenumber_per_cm": 256, "bonded_neighbours_Å": {"Ru90": "S137 2.34, 9 Ru at 2.58 to 2.72", "Ru94": "H152 1.78, H151 1.81, S137 2.60, 9 Ru at 2.63 to 2.77", "Ru95": "S127 2.32, 9 Ru at 2.58 to 2.75", "S137": "H152 1.56, C136 1.85, Ru90 2.34, Ru94 2.60", "H151": "Ru94 1.81, Ru98 1.84, Ru99 1.90", "H152": "S137 1.56, Ru94 1.78"}, "bader_charges_e": {"Ru90": 0.08, "Ru94": 0.09, "Ru95": 0.11, "S137": -0.12, "H151": -0.24, "H152": -0.02}, "work_function_eV": 2.68, "dipole_e_Å": 2.12, "other_bonds_since_the_reactants": "Ru98–H151 and Ru99–H151 formed"}, {"state": "the path's end", "is": "a minimum", "energy_eV": 0.28, "lengths_Å": {"H152–S137": 1.36, "H151–H152": 2.63, "H151–Ru94": 1.84, "S137–Ru90": 2.4, "S137–Ru94": 3.29, "S137–Ru95": 3.31}, "bonded_neighbours_Å": {"Ru90": "S137 2.40, 9 Ru at 2.60 to 2.74", "Ru94": "H151 1.84, 9 Ru at 2.56 to 2.71", "Ru95": "S127 2.31, 9 Ru at 2.57 to 2.73", "S137": "H152 1.36, C136 1.83, Ru90 2.40", "H151": "Ru94 1.84, Ru98 1.85, Ru99 1.93", "H152": "S137 1.36"}, "bader_charges_e": {"Ru90": 0.06, "Ru94": 0.06, "Ru95": 0.09, "S137": 0.03, "H151": -0.27, "H152": -0.02}, "work_function_eV": 2.64, "dipole_e_Å": 2.15, "other_bonds_since_the_reactants": "Ru98–H151 and Ru99–H151 formed"}, {"state": "the surface after the step", "is": "a minimum", "lengths_Å": {"H151–Ru94": 1.84}, "bonded_neighbours_Å": {"Ru90": "9 Ru at 2.54 to 2.74", "Ru94": "H151 1.84, 9 Ru at 2.56 to 2.72", "Ru95": "S127 2.32, 9 Ru at 2.58 to 2.74", "H151": "Ru94 1.84, Ru98 1.86, Ru99 1.90"}, "bader_charges_e": {"Ru90": -0.02, "Ru94": 0.05, "Ru95": 0.07, "H151": -0.26}, "work_function_eV": 2.76, "dipole_e_Å": 2.05, "other_bonds_since_the_reactants": "Ru98–H151 and Ru99–H151 formed"}, {"state": "the leaving gas", "is": "a molecule of CH₄S", "lengths_Å": {"H152–S137": 1.34}, "bonded_neighbours_Å": {"S137": "H152 1.34, C136 1.81", "H152": "S137 1.34"}, "bader_charges_e": {"S137": 0.02, "H152": -0.06}, "homo_lumo_gap_eV": {"r²SCAN+rVV10": 5.39}}], "vibrations_at_its_top": {"method": "r²SCAN+rVV10, harmonic, with imaginary wavenumbers written as negative", "moving_atoms": "CH5RuS", "zero_point_energy_less_the_reactants_eV": 0.04, "wavenumbers_per_cm": [3532, 3124, 3096, 3004, 1441, 1436, 1284, 923, 903, 723, 636, 514, 333, 287, 226, 212, 196, 181, 166, 163, 135, 99, 85, -602]}, "positions_Å": {"saddle 1": "Ru90 -1.34 5.45 12.31; Ru94 -0.03 7.74 12.50; Ru95 -2.71 7.78 12.28; C136 -0.01 5.55 15.58; S137 -1.13 6.41 14.39; H138 0.68 6.28 16.00; H139 -0.66 5.17 16.38; H140 0.53 4.74 15.11; H151 0.71 8.93 14.16; H152 0.26 8.38 14.52", "the surface after the step": "Ru90 -1.30 5.48 12.28; Ru94 -0.04 7.76 12.30; Ru95 -2.65 7.75 12.34; Ru98 1.36 10.09 12.35; Ru99 -1.31 10.14 12.34; H151 0.04 9.26 13.35"}}], "rates": {"about": "Rates are by transition-state theory, from each named method's energies on r²SCAN+rVV10's structures, with a value for each temperature. The spread is the range of the methods' logarithms. rev-vdW-DF2 and optB88-vdW are close kin, so their agreement shows little. Gases are ideal, with their translation, rigid rotation, symmetry number and spin. Calculated vibrations are r²SCAN+rVV10's harmonic ones, of the whole molecule and of the surface's light atoms that it engages. A small imaginary one counts as real, and any under 50 cm⁻¹ is raised to that. Every site is taken to cover 0.2 nm², to match the calculated one, to ignore its neighbours and to trap each molecule that strikes it while it's empty. Desorption follows from that by detailed balance. “At once” marks a constant over kT/h, about 10¹³ s⁻¹, where this theory fails and no spread is given. A reaction's rate is how fast an unreacted site is converted for good, if that were its only reaction. A layer's group that leaves as a molecule counts as lost only once it's in the gas. The rate includes the wait for a molecule, so it can't exceed the collisions, and methods that all reach that limit may still differ on the barrier. Tunnelling, other conformers and a weakly bound molecule's free gliding are left out, so the spread isn't the whole error. These are single steps on an ideal face, and not rates of growth.", "celsius": [150, 250, 350, 450], "gas_pressure_Pa": 10, "log10_collisions_with_a_site_per_second": [5.3, 5.2, 5.2, 5.1], "the_whole_molecule": {"vibrations": "calculated", "entropy_of_adsorption_J_per_mol_K_at_250_C_and_1_bar": -90, "desorption": {"log10_rate_constant_per_second": {"r²SCAN+rVV10": ["at once", "at once", "at once", "at once"], "rev-vdW-DF2": ["at once", "at once", "at once", "at once"], "optB88-vdW": ["at once", "at once", "at once", "at once"]}}, "log10_share_of_sites_taken_if_it_did_not_react": {"r²SCAN+rVV10": [-8.4, -8.5, -8.5, -8.5], "rev-vdW-DF2": [-9.2, -9.1, -9.1, -9.0], "optB88-vdW": [-9.5, -9.4, -9.3, -9.2], "spread": [1.1, 0.9, 0.8, 0.7]}}, "reactions": [{"equation": "CH₃S* + H₂ → MeSH + H*", "vibrations": "calculated", "over_its_transition_state_from_the_bound_molecule": {"log10_prefactor_per_second_at_250_C": 12.7, "arrhenius_activation_energy_eV_at_250_C": {"r²SCAN+rVV10": 0.65, "rev-vdW-DF2": 0.69, "optB88-vdW": 0.83}, "log10_rate_constant_per_second": {"r²SCAN+rVV10": [4.9, 6.4, 7.4, 8.1], "rev-vdW-DF2": [4.5, 6.1, 7.1, 7.9], "optB88-vdW": [2.8, 4.6, 5.9, 6.9], "spread": [2.1, 1.8, 1.5, 1.2]}}, "log10_reverse_rate_constant_per_second": {"r²SCAN+rVV10": [10.7, 11.3, 11.8, 12.2], "rev-vdW-DF2": [12.2, 12.6, 12.8, 13.0], "optB88-vdW": [11.8, 12.2, 12.5, 12.8], "spread": [1.5, 1.3, 1.0, 0.8]}, "desorption_of_its_by_product": {"log10_prefactor_per_second_at_250_C": 17.2, "arrhenius_activation_energy_eV_at_250_C": {"r²SCAN+rVV10": 1.01, "rev-vdW-DF2": 0.85, "optB88-vdW": 0.85}, "log10_rate_constant_per_second": {"r²SCAN+rVV10": [5.1, 7.4, 9.0, 10.1], "rev-vdW-DF2": [7.0, 9.0, 10.3, 11.2], "optB88-vdW": [7.0, 9.0, 10.3, 11.2], "spread": [1.9, 1.6, 1.3, 1.1]}}, "log10_chance_that_a_colliding_molecule_reacts_before_it_leaves": {"r²SCAN+rVV10": [-14.3, -11.2, -9.1, -7.6], "rev-vdW-DF2": [-15.1, -11.8, -9.6, -8.1], "optB88-vdW": [-16.8, -13.2, -10.8, -9.1], "spread": [2.5, 2.0, 1.7, 1.5]}, "log10_rate_per_site_per_second": {"r²SCAN+rVV10": [-9.0, -6.0, -3.9, -2.4], "rev-vdW-DF2": [-9.9, -6.6, -4.5, -2.9], "optB88-vdW": [-11.6, -8.0, -5.6, -3.9], "spread": [2.6, 2.0, 1.7, 1.5]}}]}, "notes_on_the_results": {"doubts": ["The layer is crowded, in that its weakest molecule gains 1.0 eV less than a lone one in r²SCAN+rVV10. Any one molecule's loss can relieve that, so a fast loss may only thin the layer."]}, "run_times": ["r²SCAN+rVV10 relaxation, with the learned potential PET-MAD choosing the steps, 9 runs (146 to 152 atoms): 166 to 655 s each on 16 vCPUs (AMD EPYC, Intel Xeon).", "r²SCAN+rVV10 single point, with a search for lower electronic states, 22 runs (146 to 152 atoms): 1,125 to 7,239 s each on 16 vCPUs (AMD EPYC, Intel Xeon).", "r²SCAN+rVV10 relaxation of a molecule in the DFT code, with the learned potential PET-MAD choosing the steps, 3 runs (2 to 6 atoms): 14 to 44 s each on 8 vCPUs (AMD EPYC, Intel Xeon).", "r²SCAN+rVV10 single point of a molecule in the DFT code, with a search for lower electronic states, 3 runs (2 to 6 atoms): 15 to 75 s each on 8 vCPUs (AMD EPYC, Intel Xeon).", "search for the step's paths with the learned potential PET-MAD and D3(BJ) (152 atoms): 9,233 s on 32 vCPUs (AMD EPYC).", "r²SCAN+rVV10 search for saddles and their ends in the DFT code, with the learned potential PET-MAD choosing the steps, 4 runs (152 atoms): 4,183 to 11,322 s each on 16 vCPUs (AMD EPYC, Intel Xeon).", "anneals by molecular dynamics, and relaxations with a learned potential, and not DFT, 2 runs (146 atoms): 29 to 51 s each on one shared H100.", "rev-vdW-DF2 single point of a molecule in the DFT code, with a search for lower electronic states, 3 runs (2 to 6 atoms): 9 to 31 s each on 8 vCPUs (AMD EPYC, Intel Xeon).", "optB88-vdW single point of a molecule in the DFT code, with a search for lower electronic states, 3 runs (2 to 6 atoms): 10 to 31 s each on 8 vCPUs (AMD EPYC, Intel Xeon).", "RPBE single point of a molecule in the DFT code, with a search for lower electronic states, 3 runs (2 to 6 atoms): 5 to 18 s each on 8 vCPUs (AMD EPYC, Intel Xeon).", "rev-vdW-DF2 single point, with a search for lower electronic states (150 atoms): 855 s on 16 vCPUs (AMD EPYC).", "optB88-vdW single point, with a search for lower electronic states (150 atoms): 904 s on 16 vCPUs (Intel Xeon).", "RPBE single point, with a search for lower electronic states (150 atoms): 528 s on 16 vCPUs (AMD EPYC).", "rev-vdW-DF2 single points on 8 structures in the DFT code, with a search for lower electronic states (152 atoms): 4,331 s on 16 vCPUs (AMD EPYC).", "optB88-vdW single points on 8 structures in the DFT code, with a search for lower electronic states (152 atoms): 13,927 s on 16 vCPUs (Intel Xeon).", "RPBE single points on 8 structures in the DFT code, with a search for lower electronic states (152 atoms): 17,639 s on 16 vCPUs (Intel Xeon).", "rev-vdW-DF2 single points on 6 structures in the DFT code, with a search for lower electronic states (152 atoms): 12,296 s on 16 vCPUs (Intel Xeon).", "optB88-vdW single points on 6 structures in the DFT code, with a search for lower electronic states (152 atoms): 10,958 s on 16 vCPUs (Intel Xeon).", "RPBE single points on 6 structures in the DFT code, with a search for lower electronic states (152 atoms): 7,982 s on 16 vCPUs (Intel Xeon).", "r²SCAN+rVV10 force constants by finite differences in the DFT code, 6 runs (146 to 152 atoms): 1,086 to 8,950 s each on 16 vCPUs (Intel Xeon).", "r²SCAN+rVV10 force constants by finite differences in the DFT code, 2 runs (2 to 6 atoms): 29 to 117 s each on 8 vCPUs (AMD EPYC)."]}